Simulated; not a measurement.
{"series": "On bare β-Ga₂O₃(010), one Ga atom takes one SCH₃ after another", "what_changes": "their number", "about": "These values are gathered from the members' own records, and the series may have further members that aren't given here. A pair of members is compared in the methods that have both. The methods disagree on it if two put it in opposite orders, each by more than any stated margin, and it's otherwise too close to tell if one is within that margin. Signs are counted likewise. A percentage is null where the mean size is within the margin. Agreement between methods doesn't show that they're right.", "quantities": [{"quantity": "the energy to take up the last ligand from its acid, in eV", "methods_and_checks": ["A model of a step in thermal atomic layer etching. Materials and reagents are varied systematically, so this pair needn't be a known or workable etch. Each value is the energy of its equation's right side less the left, so a large positive one is a very unfavourable step. What isn't in square brackets is a gas. Each gas is the one written molecule, though some would condense or form dimers, as those of Al and Ga do strongly. Plane-wave PAW DFT, with no zero-point terms. Learned potentials proposed the structures, r²SCAN+rVV10 converged them, and any other method is a single point on those. RPBE has no dispersion term, so can put a state that dispersion binds, as it does a large adsorbed molecule, far too high. This sort missed our check against whether acetylacetone etches oxide powders continuously, a little or not at all, which tests only an order. Over 9 cases, the energy of an atom's whole removal from one flat face in r²SCAN+rVV10 put 7 of 20 like pairs (35%) in the measured order, where the mark was 75% and chance gives 50%. So these energies alone don't tell which oxides an acid etches. No other acid was tested. Split afterwards, 4 of 6 pairs of one valence were right, but only 3 of the other 14. The likely reason is that these energies lack the entropy of the gas that is used up, and so favour a metal that takes more ligands. With two or more ligands on the atom, one search alone can miss a far lower form. "], "members": [{"member": "1", "note": "[surface] + CH₃SH → [Ga with 1 SCH₃, 1 H]. The whole face can rebuild to a lower form.", "r²SCAN+rVV10": -3.32, "HSE06-D3(BJ)": -3.41, "rev-vdW-DF2": -3.01, "RPBE": -2.26, "ωB97M-V": -3.24}, {"member": "2", "note": "[Ga with 1 SCH₃, 1 H] + CH₃SH → [Ga with 2 SCH₃, 2 H]. With 2 SCH₃, 1 of the surface's own O has changed site. That state's energy includes this, on which the methods can differ much. By a learned potential, the surface with 2 SCH₃ on its Ga atom and 2 H on its O atoms is metastable by about 0.2 eV. The whole face can rebuild to a lower form.", "r²SCAN+rVV10": -2.82, "HSE06-D3(BJ)": -2.95, "rev-vdW-DF2": -2.45, "RPBE": -1.5, "ωB97M-V": -2.81}, {"member": "3", "note": "[Ga with 2 SCH₃, 2 H] + CH₃SH → [Ga with 3 SCH₃, 3 H]. With 2 SCH₃, 1 of the surface's own O has changed site. That state's energy includes this, on which the methods can differ much. With 3 SCH₃, 1 of the surface's own O has changed site. That state's energy includes this, on which the methods can differ much. With 3 SCH₃, the Ga atom has moved 3.6 Å from its site, and is already partly removed. By a learned potential, the surface with 3 SCH₃ on its Ga atom and 3 H on its O atoms is metastable by about 0.3 eV. The whole face can rebuild to a lower form.", "r²SCAN+rVV10": -1.5, "HSE06-D3(BJ)": -1.51, "rev-vdW-DF2": -1.41, "RPBE": -1.14, "ωB97M-V": -1.34}], "agreement": {"margin": 0.03, "all methods but RPBE": {"on_each_member's_sign": {"agree": 3, "disagree": 0}, "on_each_pair's_order": {"agree": 3, "disagree": 0}}, "all methods": {"on_each_member's_sign": {"agree": 3, "disagree": 0}, "on_each_pair's_order": {"agree": 3, "disagree": 0}}, "HSE06-D3(BJ) against r²SCAN+rVV10": {"on_each_member's_sign": {"agree": 3, "disagree": 0}, "on_each_pair's_order": {"agree": 3, "disagree": 0}, "mean_difference": -0.0767, "mean_absolute_difference_as_percent_of_the_mean_size": 3.0, "mean_absolute_difference_in_changes_between_members_as_percent_of_their_mean_size": 6.6}, "rev-vdW-DF2 against r²SCAN+rVV10": {"on_each_member's_sign": {"agree": 3, "disagree": 0}, "on_each_pair's_order": {"agree": 3, "disagree": 0}, "mean_difference": 0.257, "mean_absolute_difference_as_percent_of_the_mean_size": 10.1, "mean_absolute_difference_in_changes_between_members_as_percent_of_their_mean_size": 15.4}, "ωB97M-V against r²SCAN+rVV10": {"on_each_member's_sign": {"agree": 3, "disagree": 0}, "on_each_pair's_order": {"agree": 3, "disagree": 0}, "mean_difference": 0.0833, "mean_absolute_difference_as_percent_of_the_mean_size": 3.3, "mean_absolute_difference_in_changes_between_members_as_percent_of_their_mean_size": 8.2}, "RPBE against r²SCAN+rVV10": {"on_each_member's_sign": {"agree": 3, "disagree": 0}, "on_each_pair's_order": {"agree": 3, "disagree": 0}, "mean_difference": 0.913, "mean_absolute_difference_as_percent_of_the_mean_size": 35.9, "mean_absolute_difference_in_changes_between_members_as_percent_of_their_mean_size": 52.7}}}]}